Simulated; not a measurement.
{"formula": "Tl3Bi2SbTe6", "space_group": "C2/m", "property": "Mössbauer parameters", "of": {"nucleus": "121Sb"}, "method": {"name": "r²SCAN+rVV10", "program": "dft", "known_error": "These runs use's own PAW data, which differ from the ground state's."}, "notes": ["The parameters are for atoms at rest. Velocities are for the γ ray of 37.13 keV. The coupling is eQVzz, for the ground level's tabulated quadrupole moment Q of −543 mb (Stone, IAEA, INDC(NDS)-0833, 2021).", "Spin–orbit coupling is left out, which can move the gradients at and beside Tl, Bi, Sb and Te. In our tests it moved some heavy elements' by next to nothing, and Bi's in Bi₂Se₃ by over half.", "The remaining notes are on the crystal's structure and ground state.", "The ground state's two gaps alone don't show whether spin–orbit coupling has inverted the bands.", "Without spin–orbit coupling, the gap in r²SCAN+rVV10 of a compound of Pb, Bi or Po can be far wider than the real one, as it is in PbTe and Bi₂Te₃.", "With spin–orbit coupling a gap in r²SCAN+rVV10 is usually too narrow, unless the bands are inverted, so it needn't be nearer the real one than the gap without."], "values": {"sites": {"Sb": {"isomer_shift_mm_per_s": -6.75, "quadrupole_coupling_mm_per_s": 0.25, "Vzz_1e21_V_per_m2": -0.58, "asymmetry": 0.37, "Vzz_axis": "at 49° to its shortest bond (to Te)"}}}, "structure": {"cell": {"a": 7.783, "b": 13.482, "c": 8.245, "beta": 108.33}, "sites": [["Tl", "2a", 0, 0, 0], ["Tl", "4g", 0, 0.33, 0], ["Bi", "4h", 0, 0.1662, 0.5], ["Sb", "2d", 0, 0.5, 0.5], ["Te", "4i", 0.2478, 0, 0.7259], ["Te", "8j", 0.238, 0.3362, 0.7233]], "relaxed_in": "r²SCAN+rVV10", "starting_structure": "a calculated one from the Alexandria database"}, "ground_state": {"method": "r²SCAN+rVV10", "program": "dft", "energy_above_hull_meV_per_atom": 1, "magnetic_order": "none"}, "notes_on_the_results": {"notes": ["By Löwdin's projections in the DFT code, Sb's valence shell holds 1.95 s and 2.68 p electrons, of which the p orbital along the axis of Vzz holds 0.89 electrons, and the two across it 0.89 each on average. These counts move charge from anions to cations, so they compare only between sites with like neighbours, and to about 0.03 electron. In our tests an imbalance of under 0.2 electron followed the gradient poorly. In a few test crystals an s electron was worth about −19 mm/s of shift, and a p electron +1.", "The isomer shift is against InSb, from the density at the nucleus by a straight line that is fitted to the measured shifts of 16 sites. How well it ranks similar crystals hasn't been tested."]}, "run_times": {"this_property": ["r²SCAN+rVV10 single point with electric field gradients (12 atoms, 8×8×8 k-mesh): 36 s on 16 vCPUs (Intel Xeon).", "r²SCAN+rVV10 single point with electric field gradients on a coarser k-mesh as a check (12 atoms, 240 k-points): 1.8 min on 4 vCPUs (Intel Xeon).", "r²SCAN+rVV10 single point (12 atoms, 100 k-points): 13 s on 16 vCPUs (AMD EPYC).", "Together these used 20 vCPU-minutes."]}}